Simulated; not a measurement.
{"formula": "EuHCl", "space_group": "P4/nmm", "property": "magnetocrystalline anisotropy and orbital moments", "method": {"name": "r²SCAN with spin–orbit coupling, by second variation with a local stand-in for r²SCAN's exchange–correlation kernel in the spins' response, and then self-consistently", "program": "dft", "known_error": "On insulators of Gd and Eu in our tests, the results that passed our checks missed the measured anisotropy by up to 0.4 meV for each such atom."}, "notes": ["These values belong to the calculated collinear order, which may well not be the real one, and another order would have others.", "The finest k-mesh has 1,024 points, with 72 empty bands and a smearing of 0.05 eV.", "The remaining notes are on the crystal's structure and ground state.", "r²SCAN can make the volume of a compound of divalent Eu 5% too small.", "r²SCAN puts europium's filled 4f states too high, so the real gap may be much wider than r²SCAN's.", "r²SCAN can choose the wrong magnetic order, or give one to a crystal that really has none."], "caution": "Some of these results are doubtful; see the notes after them.", "structure": {"origin_choice": 2, "cell": {"a": 4.013, "c": 6.926}, "sites": [["Eu", "2c", 0.25, 0.25, 0.201], ["H", "2a", 0.75, 0.25, 0], ["Cl", "2c", 0.25, 0.25, 0.6491]], "relaxed_in": "r²SCAN", "starting_structure": "a calculated one from the Materials Project"}, "values": {}, "ground_state": {"method": "r²SCAN", "program": "dft", "energy_above_hull_meV_per_atom": 0, "magnetic_order": "ferromagnetic"}, "notes_on_the_results": {"notes": ["None of the figures below is given as a value, since it is an oxide, a chalcogenide or a halide of Eu with under 0.5 eV of gap in r²SCAN, which is often false, as semilocal functionals put Eu's filled f levels too high, and then spoils the anisotropy.", "Spin–orbit coupling is added to the collinear state by second variation, and then self-consistently. In r²SCAN the spin moments within atomic spheres are Eu 6.71 μB. The net spin moment gives μ₀M = 1.46 T. Without spin–orbit coupling, and on a rough k-mesh, the gap is about 0.5 eV. With the coupling, the narrowest in the self-consistent runs is 0.25 eV.", "The easy axis comes out as c. Spins at right angles to it, along a, cost 0.55 meV per magnetic atom more, so K = 1.58 MJ/m³.", "Orbital moments within atomic spheres, in second variation, with the spins along c and then along a, and positive where parallel to the atom's spin: Eu −0.041 and −0.031 μB."]}, "run_times": {"this_property": ["r²SCAN single point with force-theorem magnetic anisotropy, 2 runs (6 atoms, 128 k-points, spin-polarised): 25 s and 46 s (1,024-point k-mesh for the non-self-consistent bands) on 4 vCPUs (AMD EPYC).", "pymatgen, Ewald sums of magnetic dipoles: 1 s on 4 vCPUs (Intel Xeon).", "r²SCAN+SOC single point, 2 runs (6 atoms, 1,024 k-points): 63 to 98 s each on 16 vCPUs (AMD EPYC).", "Together these used 48 vCPU-minutes."]}}